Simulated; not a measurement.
{"formula": "ScAuGa", "space_group": "Pnma", "property": "plasma frequency and Fermi velocity", "method": {"name": "r²SCAN", "program": "The DFT code and BoltzTraP2 26.3.1", "known_error": "In our tests on 28 metals, its plasma frequencies missed the measured ones by 13% in the median and were mostly too high, most of all in the magnets Fe and FeSn, at 1.7 and 2.6 times the measured."}, "notes": ["BoltzTraP2 interpolated the bands from 1078 irreducible k-points. The sums over the Fermi surface are at 300 K, without spin–orbit coupling. The plasma frequency is Drude's, unscreened. All electrons are taken to have one mean free path λ, which isn't calculated. Correlations that make electrons heavier are left out."], "values": {"plasma_frequency_eV": 4.08, "rms_fermi_velocity_1e5_m_per_s": 5.54, "resistivity_times_mean_free_path_1e-16_ohm_m2": 17.2, "lowest_plasma_frequency_eV": 3.71, "highest_plasma_frequency_eV": 4.45, "resistivity_times_mean_free_path_along_best_axis_1e-16_ohm_m2": 14.4, "resistivity_times_mean_free_path_along_worst_axis_1e-16_ohm_m2": 23.6}, "structure": {"cell": {"a": 6.666, "b": 4.358, "c": 7.557}, "sites": [["Sc", "4c", 0.0021, 0.25, 0.2178], ["Au", "4c", 0.283, 0.25, 0.9161], ["Ga", "4c", 0.2033, 0.25, 0.5865]], "relaxed_in": "r²SCAN", "starting_structure": "a calculated one from the Alexandria database"}, "ground_state": {"method": "r²SCAN", "program": "dft", "energy_above_hull_meV_per_atom": 0, "magnetic_order": "none"}, "notes_on_the_results": {"notes": ["The plasma frequency is 4.45 eV along b, 4.04 along a and 3.71 along c, with a root mean square of 4.08. On their own k-mesh, these sums have 0.38 states per eV and atom at the Fermi level.", "The resistivity times λ is 14.4 × 10⁻¹⁶ Ω m² along b, 15.9 along a and 23.6 along c, with a harmonic mean of 17.2."]}, "run_times": {"this_property": ["r²SCAN single point with band energies, 7 runs (12 atoms, 210 k-points): from 11 s (bands at 70 k-points) to 39 s (bands at 320 k-points) on 16 vCPUs, summing to 2.7 min.", "BoltzTraP2, band interpolation and Boltzmann transport, 4 runs (12 atoms, 9 bands): from 5 s (70 irreducible k-points) to 17 s (1,078 irreducible k-points) on 4 vCPUs (AMD EPYC), summing to 37 s.", "Together these used 46 vCPU-minutes."]}}